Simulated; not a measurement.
{"series": "Ions by the loss of N2 from W(CO)ₙ(N2), in the gas", "what_changes": "the number of CO ligands, n", "about": "These values are gathered from the members' own records, and the series may have further members that aren't given here. A pair of members is compared in the methods that have both. The methods disagree on it if two put it in opposite orders, each by more than any stated margin, and it's otherwise too close to tell if one is within that margin. Signs are counted likewise. A percentage is null where the mean size is within the margin. Agreement between methods doesn't show that they're right.", "quantities": [{"quantity": "the threshold at 0 K of dissociative ionisation, in eV", "methods_and_checks": ["A threshold is the least energy that an electron has to bring for the parts at rest, with no barrier or resonance calculated, and a negative one means that the step gives out energy. Single points in PySCF, in a triple-zeta basis with diffuse functions (quadruple zeta for CCSD(T)), on ωB97X-D3(BJ) structures, with a shared spin–orbit shift and, unless the value is vertical, zero-point energy. A member may never have been made. Each ion has the lowest form that any start reached. Other isomers weren't searched for, and may lie lower. The check that follows covers only the members that are marked as within it. On 16 measured thresholds of dissociative ionisation (of halomethanes, three hydrides and three carbonyls), ωB97M-V is off by a mean of 0.25 eV (2.1%), which passes the limit of 3% that was set beforehand, as do its trends."], "members": [{"member": "e⁻ + W(N2) → W⁺ + N2 + 2 e⁻", "note": "The methods disagree on the spin of W(N2): the septet is lower in PBE0-D3(BJ) and r²SCAN-D4, by up to 0.16 eV. The relaxed W(N2) is taken as the quintet in every method.", "ωB97M-V": 8.31, "PBE0-D3(BJ)": 8.34, "r²SCAN-D4": 8.46, "B2GP-PLYP-D3(BJ)": 8.26, "CCSD(T)": 8.18}, {"member": "e⁻ + W(CO)2(N2) → W(CO)2⁺ + N2 + 2 e⁻", "note": "ωB97M-V is 0.40 eV from CCSD(T) for this value, so the main value is unsure. CCSD(T) is unsure, since its triples move it by 0.70 eV for this value. Its own record has more doubts.", "ωB97M-V": 8.27, "PBE0-D3(BJ)": 8.88, "r²SCAN-D4": 9.14, "B2GP-PLYP-D3(BJ)": 9.08, "CCSD(T)": 8.67}, {"member": "e⁻ + W(CO)3(N2) → W(CO)3⁺ + N2 + 2 e⁻", "ωB97M-V": 8.71, "PBE0-D3(BJ)": 9.24, "r²SCAN-D4": 9.45, "B2GP-PLYP-D3(BJ)": 9.33, "CCSD(T)": 9.02}, {"member": "e⁻ + W(CO)4(N2) → W(CO)4⁺ + N2 + 2 e⁻", "note": "ωB97M-V lies 0.54 eV outside the other functionals' range for this value, so the main value is unsure. In smaller compounds of transition metals where it did so, CCSD(T) usually lay towards the others.", "ωB97M-V": 8.79, "PBE0-D3(BJ)": 9.33, "r²SCAN-D4": 9.54, "B2GP-PLYP-D3(BJ)": 9.41}, {"member": "e⁻ + W(CO)5(N2) → W(CO)5⁺ + N2 + 2 e⁻", "note": "ωB97M-V lies 0.56 eV outside the other functionals' range for this value, so the main value is unsure. In smaller compounds of transition metals where it did so, CCSD(T) usually lay towards the others.", "ωB97M-V": 8.86, "PBE0-D3(BJ)": 9.42, "r²SCAN-D4": 9.66, "B2GP-PLYP-D3(BJ)": 9.52}], "agreement": {"margin": 0.05, "all methods": {"on_each_member's_sign": {"agree": 5, "disagree": 0}, "on_each_pair's_order": {"agree": 9, "disagree": 0, "too_close_to_tell": 1}}, "PBE0-D3(BJ) against ωB97M-V": {"on_each_member's_sign": {"agree": 5, "disagree": 0}, "on_each_pair's_order": {"agree": 9, "disagree": 0, "too_close_to_tell": 1}, "mean_difference": 0.454, "mean_absolute_difference_as_percent_of_the_mean_size": 5.3, "mean_absolute_difference_in_changes_between_members_as_percent_of_their_mean_size": 71.7}, "r²SCAN-D4 against ωB97M-V": {"on_each_member's_sign": {"agree": 5, "disagree": 0}, "on_each_pair's_order": {"agree": 9, "disagree": 0, "too_close_to_tell": 1}, "mean_difference": 0.662, "mean_absolute_difference_as_percent_of_the_mean_size": 7.7, "mean_absolute_difference_in_changes_between_members_as_percent_of_their_mean_size": 90.4}, "B2GP-PLYP-D3(BJ) against ωB97M-V": {"on_each_member's_sign": {"agree": 5, "disagree": 0}, "on_each_pair's_order": {"agree": 9, "disagree": 0, "too_close_to_tell": 1}, "mean_difference": 0.532, "mean_absolute_difference_as_percent_of_the_mean_size": 6.4, "mean_absolute_difference_in_changes_between_members_as_percent_of_their_mean_size": 106.0}, "CCSD(T) against ωB97M-V": {"on_each_member's_sign": {"agree": 3, "disagree": 0}, "on_each_pair's_order": {"agree": 2, "disagree": 0, "too_close_to_tell": 1}, "mean_difference": 0.193, "mean_absolute_difference_as_percent_of_the_mean_size": 3.3, "mean_absolute_difference_in_changes_between_members_as_percent_of_their_mean_size": 120.5}}}, {"quantity": "the threshold at 0 K of dissociative attachment, with the electron on what remains, in eV", "methods_and_checks": ["A threshold is the least energy that an electron has to bring for the parts at rest, with no barrier or resonance calculated, and a negative one means that the step gives out energy. Single points in PySCF, in a triple-zeta basis with diffuse functions (quadruple zeta for CCSD(T)), on ωB97X-D3(BJ) structures, with a shared spin–orbit shift and, unless the value is vertical, zero-point energy. A member may never have been made. Each ion has the lowest form that any start reached. Other isomers weren't searched for, and may lie lower. Thresholds of attachment aren't checked against measurements."], "members": [{"member": "e⁻ + W(N2) → W⁻ + N2", "note": "The methods disagree on the spin of W(N2): the septet is lower in PBE0-D3(BJ) and r²SCAN-D4, by up to 0.16 eV. The relaxed W(N2) is taken as the quintet in every method. The spin–orbit shift, which is only rough for a transition metal's ions, is 0.48 eV for this value.", "ωB97M-V": -0.32, "PBE0-D3(BJ)": -0.23, "r²SCAN-D4": -0.15, "B2GP-PLYP-D3(BJ)": -0.28, "CCSD(T)": -0.55}, {"member": "e⁻ + W(CO)2(N2) → W(CO)2⁻ + N2", "note": "In ωB97M-V, W(CO)2⁻ is a mixture of spins (⟨S²⟩ is 1.28, against 0.75 for a pure doublet), and no energy is corrected for that.", "ωB97M-V": -0.38, "PBE0-D3(BJ)": -0.09, "r²SCAN-D4": -0.02, "B2GP-PLYP-D3(BJ)": -0.03, "CCSD(T)": -0.46}, {"member": "e⁻ + W(CO)3(N2) → W(CO)3⁻ + N2", "ωB97M-V": -0.72, "PBE0-D3(BJ)": -0.69, "r²SCAN-D4": -0.65, "B2GP-PLYP-D3(BJ)": -0.73, "CCSD(T)": -0.95}, {"member": "e⁻ + W(CO)4(N2) → W(CO)4⁻ + N2", "ωB97M-V": -0.9, "PBE0-D3(BJ)": -0.93, "r²SCAN-D4": -0.98, "B2GP-PLYP-D3(BJ)": -0.88}, {"member": "e⁻ + W(CO)5(N2) → W(CO)5⁻ + N2", "ωB97M-V": -1.11, "PBE0-D3(BJ)": -1.18, "r²SCAN-D4": -1.26, "B2GP-PLYP-D3(BJ)": -1.03}], "agreement": {"margin": 0.05, "all methods": {"on_each_member's_sign": {"agree": 4, "disagree": 0, "too_close_to_tell": 1}, "on_each_pair's_order": {"agree": 9, "disagree": 1}}, "PBE0-D3(BJ) against ωB97M-V": {"on_each_member's_sign": {"agree": 5, "disagree": 0}, "on_each_pair's_order": {"agree": 9, "disagree": 1}, "mean_difference": 0.062, "mean_absolute_difference_as_percent_of_the_mean_size": 14.9, "mean_absolute_difference_in_changes_between_members_as_percent_of_their_mean_size": 40.0}, "r²SCAN-D4 against ωB97M-V": {"on_each_member's_sign": {"agree": 4, "disagree": 0, "too_close_to_tell": 1}, "on_each_pair's_order": {"agree": 9, "disagree": 1}, "mean_difference": 0.074, "mean_absolute_difference_as_percent_of_the_mean_size": 24.2, "mean_absolute_difference_in_changes_between_members_as_percent_of_their_mean_size": 60.5}, "B2GP-PLYP-D3(BJ) against ωB97M-V": {"on_each_member's_sign": {"agree": 4, "disagree": 0, "too_close_to_tell": 1}, "on_each_pair's_order": {"agree": 9, "disagree": 1}, "mean_difference": 0.096, "mean_absolute_difference_as_percent_of_the_mean_size": 14.6, "mean_absolute_difference_in_changes_between_members_as_percent_of_their_mean_size": 37.1}, "CCSD(T) against ωB97M-V": {"on_each_member's_sign": {"agree": 3, "disagree": 0}, "on_each_pair's_order": {"agree": 2, "disagree": 1}, "mean_difference": -0.18, "mean_absolute_difference_as_percent_of_the_mean_size": 38.0, "mean_absolute_difference_in_changes_between_members_as_percent_of_their_mean_size": 37.5}}}]}